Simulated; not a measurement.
{"formula": "Mo2N", "space_group": "P6_3/mmc", "property": "band gap", "method": {"name": "HSE06, without phonons or spin–orbit coupling", "program": "dft", "known_error": "In our tests HSE06 closed several narrow gaps, of up to 0.3 eV, and an optical one of 0.75 eV. A zero can also be false where the real crystal has a lower symmetry."}, "notes": ["The calculation keeps the crystal's symmetry, so it could miss a gap that needs orbitals or charges to order, or atoms to pair."], "values": {"band_gap_eV": 0.0}, "measured": ["Measured on Mo2N (phase not stated): band gap 0 eV (a metal, no gap)."], "structure": {"cell": {"a": 2.856, "c": 10.208}, "sites": [["Mo", "4f", "1/3", "2/3", 0.6128], ["N", "2c", "1/3", "2/3", 0.25]], "relaxed_in": "r²SCAN", "starting_structure": "a guess, made by putting other elements into another crystal's structure, and relaxing or resizing it with learned potentials"}, "ground_state": {"method": "r²SCAN", "program": "dft", "energy_above_hull_meV_per_atom": 19, "band_gap_eV": 0.0, "magnetic_order": "none"}, "run_times": {"this_property": ["HSE06 single point with band energies (6 atoms, 300 k-points, bands at 7 k-points): 48 s on 16 vCPUs (AMD EPYC).", "HSE06 single point (6 atoms, 300 k-points): 10 s on 16 vCPUs (AMD EPYC).", "Together these used 15 vCPU-minutes."]}}